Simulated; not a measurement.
{"formula": "RbSF5", "space_group": "Pnma", "property": "spin–orbit splittings at the band edges", "method": {"name": "r²SCAN with spin–orbit coupling", "program": "dft", "known_error": "In our tests on 11 semiconductors with no atom heavier than tellurium, r²SCAN's split-off energies were typically 5% under the measured ones (in Carrier and Wei, arXiv:cond-mat/0403409), while its gaps are usually too narrow, and its spin splittings have had only one test against measurement (Sakano et al., arXiv:1205.3005)."}, "notes": ["The bands, and so the gap, were made self-consistent with spin–orbit coupling, with no atom moved.", "The crystal has an inversion, which with time reversal keeps every level twofold, so no band's spins are split.", "The remaining notes are on the crystal's structure and ground state.", "The gap of a halide in r²SCAN is typically 25 to 35% too narrow, by our tests."], "values": {"r²SCAN_gap_without_the_coupling_eV": 5.38, "r²SCAN_gap_with_the_coupling_eV": 5.38, "valence_top_at": "Γ", "conduction_bottom_at": "Γ", "valence_spin_splitting_meV": 0, "valence_spin_splitting_coefficient_α_eV_Å": 0, "conduction_spin_splitting_meV": 0, "conduction_spin_splitting_coefficient_α_eV_Å": 0}, "structure": {"cell": {"a": 9.845, "b": 6.105, "c": 7.652}, "sites": [["Rb", "4c", 0.1581, 0.25, 0.1515], ["S", "4c", 0.0951, 0.25, 0.651], ["F", "4c", 0.2508, 0.25, 0.7138], ["F", "8d", 0.0746, 0.0447, 0.8123], ["F", "8d", 0.1469, 0.0508, 0.5029]], "relaxed_in": "r²SCAN", "starting_structure": "a measured one from the Crystallography Open Database"}, "ground_state": {"method": "r²SCAN", "program": "dft", "energy_above_hull_meV_per_atom": 0, "magnetic_order": "none"}, "notes_on_the_results": {"notes": ["Without the coupling, neither edge is a threefold level that lies clear of the other bands, so no split-off energy is given."]}, "run_times": {"this_property": ["r²SCAN+SOC single point with band energies (28 atoms, 24 k-points, with a search for the band edges over many further k-points): 28 s on 16 vCPUs (AMD EPYC)."]}}